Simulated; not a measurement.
{"formula": "Tl2BaCeCl8", "space_group": "Pmmm", "property": "relaxed structure and formation energy", "method": {"name": "r²SCAN+rVV10", "program": "our DFT code", "known_error": "On compounds with a large volume per atom in our tests, it missed measured formation enthalpies by 0.06 eV per atom and volumes by 1.7% on average. Its competing phases and elements may have used any of our builds. Put on one zero, their energies agreed within 0.13 meV per atom in nine of ten, but about one magnetic run in fifty ended in another state."}, "notes": ["The values with spin–orbit coupling rest on a further run, with no atom moved. All the others leave it out. In our tests on six compounds, our DFT code and VASP differed by 0.01 eV per atom on average in the coupling's effect on the formation energy.", "The hull is built from a list of measured and predicted phases of these elements, in the same method. Most of those were relaxed by a learned potential and then loosely by DFT, which in a few left the potential's cell as it was.", "Without spin–orbit coupling, which lowers free atoms of Tl, Pb, Bi and Po, the cohesive energy is too high.", "A label such as Cl1 counts that element's sites, in the structure's order.", "Our list of phases has no other structure of this formula, so none was compared.", "With spin–orbit coupling a gap in r²SCAN+rVV10 is usually too narrow, so it needn't be nearer the real one than the gap without."], "caution": "Some of these results are doubtful; see the notes after them.", "values": {"formation_energy_eV_per_atom": -2.092, "energy_above_hull_meV_per_atom": 62, "cohesive_energy_eV_per_atom": 3.91, "band_gap_eV": 0.4, "gap_is_direct": false, "least_direct_gap_eV": 0.52, "density_g_per_cm3": 4.48, "volume_Å3_per_atom": 29.96, "magnetic_order": "none", "formation_energy_with_spin_orbit_eV_per_atom": -2.063, "band_gap_with_spin_orbit_eV": 0.3, "least_direct_gap_with_spin_orbit_eV": 0.39, "dimensions_of_bonding": 3, "is_polar": false, "nearest_neighbours_Å": {"Ce–Cl": 2.72, "Ba–Cl": 3.08, "Tl–Cl": 3.08}, "neighbours": {"Tl": "8 Cl (2 at 3.08, 4 at 3.22 and 2 at 3.29 Å) [TlCl₈ cube]", "Ba": "8 Cl (4 at 3.08 and 4 at 3.23 Å) [BaCl₈ cube]", "Ce": "8 Cl (4 at 2.72 and 4 at 2.89 Å) [CeCl₈ cube]", "Cl1": "2 Ba at 3.08 Å and 2 Tl at 3.08 Å", "Cl2": "2 Ce at 2.89 Å (116° apart) and 2 Tl at 3.29 Å", "Cl3": "1 Ce at 2.72 Å, 2 Tl at 3.22 Å and 1 Ba at 3.23 Å"}, "lowest_mixture_of_other_formulas": [{"formula": "BaCeCl5", "space_group": "C2/c", "share_of_atoms": 0.583, "formation_energy_eV_per_atom": -2.874, "structure_is_by_analogy": true}, {"formula": "Tl2Cl3", "space_group": "Pnma", "share_of_atoms": 0.417, "formation_energy_eV_per_atom": -1.147, "structure_is_from": "the Materials Project"}], "energy_above_that_mixture_meV_per_atom": 62}, "structure": {"cell": {"a": 4.906, "b": 7.438, "c": 9.854}, "sites": [["Tl", "2q", 0, 0, 0.2503], ["Ba", "1f", 0.5, 0.5, 0], ["Ce", "1h", 0.5, 0.5, 0.5], ["Cl", "2m", 0, 0.2488, 0], ["Cl", "2n", 0, 0.2942, 0.5], ["Cl", "4v", 0.5, 0.2769, 0.2809]], "relaxed_in": "r²SCAN+rVV10", "before_relaxation": {"source": "a calculated one from the Alexandria database", "space_group": "P2/m", "cell": {"a": 6.905, "b": 9.179, "c": 7.263, "beta": 92.03}, "sites": [["Tl", "2i", 0, 0.2479, 0], ["Ba", "1g", 0.5, 0, 0.5], ["Ce", "1h", 0.5, 0.5, 0.5], ["Cl", "2m", 0.1516, 0, 0.235], ["Cl", "2n", 0.1832, 0.5, 0.2982], ["Cl", "4o", 0.3647, 0.2843, 0.7089]]}}, "notes_on_the_results": {"notes": ["DFT reaches this structure both by itself and after a learned potential has taken the relaxation's first steps. No distortion of lower symmetry was looked for, except any that an order of spins or orbitals brings, so the crystal may be unstable against one.", "With a gap as narrow as this crystal's, r²SCAN+rVV10 can put the wrong valley lowest, as it does in Ge.", "The crystal's relaxation began in space group P2/m with 12 atoms in the primitive cell, and ended within 0.03 Å of the higher symmetry of space group Pmmm.", "Through its 8 Cl, Tl shares edges with 4 Tl, 4 Ba and 4 Ce. Through its 8 Cl, Ba shares edges with 8 Tl, 2 Ba and 2 Ce. Through its 8 Cl, Ce shares edges with 8 Tl, 2 Ba and 2 Ce.", "The formation energy is relative to hcp Tl, bcc Ba, fcc Ce and Cl₂ molecules.", "No moments survive from a start with parallel spins.", "The band gap is indirect, from the zone-boundary point k = (0, 0.5, 0) to the zone-boundary point k = (0.5, 0.5, 0). The least direct gap lies at the zone-boundary point k = (0.5, 0.5, 0). Here k is in the reciprocal axes of the conventional cell.", "Spin–orbit coupling changes the gap by at most a third, and on average narrows the direct gaps by under a third of the least one, so the bands are taken not to be inverted by it.", "In r²SCAN+rVV10, a gap as narrow as this crystal's is often half the real one, or less."]}, "run_times": {"relaxation_and_ground_state": ["The learned potential PET-MAD, first guess at the structure, which DFT may not use (12 atoms): 17 s on 4 vCPUs (Intel Xeon).", "Our DFT code, r²SCAN+rVV10 single point, 3 runs (12 atoms): from 7 s (36 k-points) to 12 s (24 k-points, spin-polarised) on 4 vCPUs (AMD EPYC), summing to 30 s.", "Our DFT code, r²SCAN+rVV10 single point, 2 runs (12 atoms, 128 k-points): 9 to 10 s each on 16 vCPUs (Intel Xeon).", "Our DFT code, r²SCAN+rVV10 relaxation, 5 runs (12 atoms): from 6 s (36 k-points, 2 steps) to 13 s (24 k-points, 12 steps) on 16 vCPUs, summing to 49 s.", "Our DFT code, r²SCAN+rVV10 single point with band energies, 3 runs (12 atoms, 84 k-points): from 5 s (bands at 25 k-points) to 10 s (bands at 60 k-points) on 16 vCPUs, summing to 22 s.", "Our DFT code, r²SCAN+rVV10+SOC single point with band energies, 2 runs (12 atoms, 36 k-points): 7 s (with a search for the band edges over many further k-points) and 16 s (bands at 13 k-points) on 16 vCPUs.", "Together these used 33 vCPU-minutes."]}}